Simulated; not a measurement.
{"series": "Guests put into the same voids of amorphous Ru₈₀P₂₀", "what_changes": "the guest", "about": "These values are gathered from the members' own records, and the series may have further members that aren't given here. A pair of members is compared in the methods that have both. The methods disagree on it if two put it in opposite orders, each by more than any stated margin, and it's otherwise too close to tell if one is within that margin. Signs are counted likewise. A percentage is null where the mean size is within the margin. Agreement between methods doesn't show that they're right.", "quantities": [{"quantity": "the mean solution energy of an extra atom that was put into a void, against its element, in eV", "methods_and_checks": ["Plane-wave PAW DFT, on paths that a learned potential proposed, in cells of 100 to 120 atoms that learned potentials quenched. The other methods are single points on them, and PBEsol's and RPBE's are scaled to their own volumes. This missed its check. In 16 scored cases in Pd–Cu–Si and Fe–Ni–B glasses, the main method's mean barrier was on average 58% from the measured activation energy of diffusion (as tabulated by Faupel et al., Rev. Mod. Phys., 2003), and too low in all, where our mark was 25%. So these single hops' barriers and rates shouldn't be taken for those of long-range diffusion. Changes between guests in one glass were off by a mean of 0.84 eV, or 95% of their measured size, and 29 of the 45 over 0.3 eV had the right sign. No solution energy was checked. Sites differ, so in nitrides and carbides a case's mean solution energy has a standard error of about 0.24 eV (34% of its typical size), and its mean barrier one of 0.23 eV (18%). In other hosts those are 0.16 eV (26%) and 0.18 eV (16%)."], "members": [{"member": "Li", "note": "In 1 of 6 places it took a host atom's site.", "r²SCAN": -0.08, "PBEsol": -0.08, "RPBE": -0.05}, {"member": "Be", "r²SCAN": -0.63, "RPBE": -0.65}, {"member": "B", "note": "Its record has doubts on 1 of 6 places.", "r²SCAN": -0.48, "PBEsol": -0.61, "RPBE": -0.47}, {"member": "Na", "note": "In 3 of 6 places it took a host atom's site. Its record has doubts on 1 of 6 places.", "r²SCAN": 1.91, "PBEsol": 2.1, "RPBE": 2.02}, {"member": "Mg", "note": "In 3 of 6 places it took a host atom's site. Its record has doubts on 2 of 6 places."}, {"member": "Al", "note": "In 1 of 6 places it took a host atom's site.", "r²SCAN": -0.58, "PBEsol": -0.58, "RPBE": -0.55}, {"member": "Si", "note": "In 1 of 6 places it took a host atom's site. Its record has doubts on 2 of 6 places.", "PBEsol": -0.95, "RPBE": -0.75}, {"member": "P", "note": "Its record has doubts on 2 of 6 places.", "r²SCAN": -0.72, "PBEsol": -0.84, "RPBE": -0.63}, {"member": "K", "note": "In 3 of 6 places it took a host atom's site. Its record has doubts on 1 of 6 places.", "r²SCAN": 3.66, "PBEsol": 3.79, "RPBE": 3.83}, {"member": "Ti", "note": "In 3 of 6 places it took a host atom's site. Its record has doubts on 1 of 6 places.", "r²SCAN": -1.12, "PBEsol": -1.09, "RPBE": -1.01}, {"member": "V", "PBEsol": -0.57}, {"member": "Cr"}, {"member": "Mn"}, {"member": "Fe"}, {"member": "Co"}, {"member": "Ni"}, {"member": "Cu", "note": "In 1 of 6 places it took a host atom's site. Its record has doubts on 3 of 6 places.", "r²SCAN": 0.75, "PBEsol": 0.66, "RPBE": 0.75}, {"member": "Zn", "note": "In 1 of 6 places it took a host atom's site. Its record has doubts on 1 of 6 places.", "r²SCAN": 0.49, "PBEsol": 0.46, "RPBE": 0.55}, {"member": "Ga", "note": "In 1 of 6 places it took a host atom's site.", "PBEsol": -0.03, "RPBE": 0.14}, {"member": "Ge", "note": "In 1 of 6 places it took a host atom's site. Its record has doubts on 1 of 6 places.", "r²SCAN": 0.25, "PBEsol": 0.03, "RPBE": 0.21}, {"member": "Y", "note": "In 4 of 6 places it took a host atom's site. Its record has doubts on 1 of 6 places.", "r²SCAN": -0.41, "PBEsol": -0.43, "RPBE": -0.41}, {"member": "Zr", "note": "In 4 of 6 places it took a host atom's site. Its record has doubts on 2 of 6 places.", "r²SCAN": -1.21, "PBEsol": -1.3, "RPBE": -1.17}, {"member": "Nb", "note": "In 3 of 6 places it took a host atom's site. Its record has doubts on 1 of 6 places.", "PBEsol": -0.39, "RPBE": -0.36}, {"member": "Mo", "note": "In 1 of 6 places it took a host atom's site.", "r²SCAN": 0.25, "PBEsol": 0.16, "RPBE": 0.2}, {"member": "Ru", "note": "In 1 of 6 places it took a host atom's site.", "PBEsol": 0.67, "RPBE": 0.69}, {"member": "Rh", "note": "In 2 of 6 places it took a host atom's site. Its record has doubts on 3 of 6 places.", "r²SCAN": 0.38, "PBEsol": 0.26, "RPBE": 0.32}, {"member": "Pd", "note": "In 2 of 6 places it took a host atom's site.", "r²SCAN": 0.82, "PBEsol": 0.67, "RPBE": 0.74}, {"member": "Ag", "note": "In 2 of 6 places it took a host atom's site.", "r²SCAN": 1.85, "PBEsol": 1.64, "RPBE": 1.75}, {"member": "In", "note": "In 3 of 6 places it took a host atom's site. Its record has doubts on 1 of 6 places.", "r²SCAN": 1.31, "PBEsol": 1.29, "RPBE": 1.38}, {"member": "Sn", "note": "In 6 of 6 places it took a host atom's site. Its record has doubts on 1 of 6 places.", "r²SCAN": 0.83, "PBEsol": 0.8, "RPBE": 0.84}, {"member": "Sb", "note": "In 6 of 6 places it took a host atom's site. Its record has doubts on 1 of 6 places.", "r²SCAN": 0.99, "PBEsol": 0.86, "RPBE": 0.95}, {"member": "Hf", "note": "In 4 of 6 places it took a host atom's site. Its record has doubts on 2 of 6 places.", "r²SCAN": -1.15, "PBEsol": -1.13, "RPBE": -1.07}, {"member": "Ta", "note": "In 1 of 6 places it took a host atom's site. Its record has doubts on 1 of 6 places.", "PBEsol": -0.29, "RPBE": -0.28}, {"member": "W", "note": "In 3 of 6 places it took a host atom's site. Its record has doubts on 1 of 6 places.", "r²SCAN": 0.62, "PBEsol": 0.52, "RPBE": 0.53}, {"member": "Re", "note": "In 1 of 6 places it took a host atom's site.", "r²SCAN": 0.89, "PBEsol": 0.78, "RPBE": 0.8}, {"member": "Pt", "note": "In 2 of 6 places it took a host atom's site. Its record has doubts on 1 of 6 places.", "r²SCAN": 0.88, "PBEsol": 0.83, "RPBE": 0.82}, {"member": "Au", "note": "In 4 of 6 places it took a host atom's site. Its record has doubts on 1 of 6 places.", "r²SCAN": 1.83, "PBEsol": 1.65, "RPBE": 1.69}, {"member": "Bi", "note": "In 5 of 6 places it took a host atom's site. Its record has doubts on 1 of 6 places.", "r²SCAN": 2.28, "PBEsol": 2.11, "RPBE": 2.17}]}, {"quantity": "the mean barrier of the lowest single hop that was found from where it came to rest, in eV", "methods_and_checks": ["Plane-wave PAW DFT, on paths that a learned potential proposed, in cells of 100 to 120 atoms that learned potentials quenched. The other methods are single points on them, and PBEsol's and RPBE's are scaled to their own volumes. This missed its check. In 16 scored cases in Pd–Cu–Si and Fe–Ni–B glasses, the main method's mean barrier was on average 58% from the measured activation energy of diffusion (as tabulated by Faupel et al., Rev. Mod. Phys., 2003), and too low in all, where our mark was 25%. So these single hops' barriers and rates shouldn't be taken for those of long-range diffusion. Changes between guests in one glass were off by a mean of 0.84 eV, or 95% of their measured size, and 29 of the 45 over 0.3 eV had the right sign. No solution energy was checked. Sites differ, so in nitrides and carbides a case's mean solution energy has a standard error of about 0.24 eV (34% of its typical size), and its mean barrier one of 0.23 eV (18%). In other hosts those are 0.16 eV (26%) and 0.18 eV (16%)."], "members": [{"member": "Li", "note": "In 1 of 6 places it took a host atom's site.", "r²SCAN": 1.24, "PBEsol": 1.35, "RPBE": 1.17}, {"member": "Be", "r²SCAN": 1.13, "PBEsol": 1.23, "RPBE": 1.06}, {"member": "B", "note": "Its record has doubts on 1 of 6 places.", "r²SCAN": 1.0, "PBEsol": 1.04, "RPBE": 0.92}, {"member": "Na", "note": "In 3 of 6 places it took a host atom's site. Its record has doubts on 1 of 6 places.", "r²SCAN": 2.01, "PBEsol": 2.07, "RPBE": 1.9}, {"member": "Mg", "note": "In 3 of 6 places it took a host atom's site. Its record has doubts on 2 of 6 places.", "r²SCAN": 1.34, "PBEsol": 1.43, "RPBE": 1.22}, {"member": "Al", "note": "In 1 of 6 places it took a host atom's site.", "r²SCAN": 1.04, "PBEsol": 1.15, "RPBE": 0.96}, {"member": "Si", "note": "In 1 of 6 places it took a host atom's site. Its record has doubts on 2 of 6 places.", "r²SCAN": 1.03, "PBEsol": 1.06, "RPBE": 0.95}, {"member": "P", "note": "Its record has doubts on 2 of 6 places.", "r²SCAN": 0.85, "PBEsol": 0.71, "RPBE": 0.76}, {"member": "K", "note": "4 of 6 places gave a value. In 3 of 6 places it took a host atom's site. Its record has doubts on 1 of 6 places.", "r²SCAN": 1.95, "PBEsol": 2.19, "RPBE": 1.8}, {"member": "Ti", "note": "In 3 of 6 places it took a host atom's site. Its record has doubts on 1 of 6 places.", "r²SCAN": 1.63, "PBEsol": 1.76, "RPBE": 1.54}, {"member": "V", "r²SCAN": 1.14, "PBEsol": 1.24, "RPBE": 1.06}, {"member": "Cr"}, {"member": "Mn"}, {"member": "Fe"}, {"member": "Co"}, {"member": "Ni"}, {"member": "Cu", "note": "In 1 of 6 places it took a host atom's site. Its record has doubts on 3 of 6 places.", "PBEsol": 1.16, "RPBE": 1.02}, {"member": "Zn", "note": "In 1 of 6 places it took a host atom's site. Its record has doubts on 1 of 6 places.", "r²SCAN": 1.02, "PBEsol": 1.08, "RPBE": 0.92}, {"member": "Ga", "note": "In 1 of 6 places it took a host atom's site.", "r²SCAN": 0.98, "PBEsol": 1.03, "RPBE": 0.9}, {"member": "Ge", "note": "In 1 of 6 places it took a host atom's site. Its record has doubts on 1 of 6 places.", "PBEsol": 1.13, "RPBE": 1.02}, {"member": "Y", "note": "In 4 of 6 places it took a host atom's site. Its record has doubts on 1 of 6 places.", "r²SCAN": 1.99, "PBEsol": 2.0, "RPBE": 1.85}, {"member": "Zr", "note": "In 4 of 6 places it took a host atom's site. Its record has doubts on 2 of 6 places.", "r²SCAN": 2.2, "PBEsol": 2.27}, {"member": "Nb", "note": "In 3 of 6 places it took a host atom's site. Its record has doubts on 1 of 6 places.", "r²SCAN": 1.33, "PBEsol": 1.42, "RPBE": 1.22}, {"member": "Mo", "note": "In 1 of 6 places it took a host atom's site.", "r²SCAN": 1.49, "PBEsol": 1.65, "RPBE": 1.4}, {"member": "Ru", "note": "In 1 of 6 places it took a host atom's site.", "PBEsol": 1.34, "RPBE": 1.14}, {"member": "Rh", "note": "In 2 of 6 places it took a host atom's site. Its record has doubts on 3 of 6 places.", "r²SCAN": 1.12, "PBEsol": 1.23, "RPBE": 1.04}, {"member": "Pd", "note": "In 2 of 6 places it took a host atom's site.", "PBEsol": 1.34, "RPBE": 1.13}, {"member": "Ag", "note": "In 2 of 6 places it took a host atom's site.", "r²SCAN": 1.73, "PBEsol": 1.82, "RPBE": 1.61}, {"member": "In", "note": "In 3 of 6 places it took a host atom's site. Its record has doubts on 1 of 6 places.", "r²SCAN": 1.48, "PBEsol": 1.57, "RPBE": 1.36}, {"member": "Sn", "note": "In 6 of 6 places it took a host atom's site. Its record has doubts on 1 of 6 places.", "r²SCAN": 1.74, "PBEsol": 1.75, "RPBE": 1.59}, {"member": "Sb", "note": "In 6 of 6 places it took a host atom's site. Its record has doubts on 1 of 6 places.", "r²SCAN": 1.48, "PBEsol": 1.59, "RPBE": 1.38}, {"member": "Hf", "note": "In 4 of 6 places it took a host atom's site. Its record has doubts on 2 of 6 places.", "r²SCAN": 1.97, "PBEsol": 2.08, "RPBE": 1.87}, {"member": "Ta", "note": "In 1 of 6 places it took a host atom's site. Its record has doubts on 1 of 6 places.", "r²SCAN": 1.35, "PBEsol": 1.39, "RPBE": 1.26}, {"member": "W", "note": "In 3 of 6 places it took a host atom's site. Its record has doubts on 1 of 6 places.", "PBEsol": 1.5, "RPBE": 1.34}, {"member": "Re", "note": "In 1 of 6 places it took a host atom's site.", "r²SCAN": 1.22, "PBEsol": 1.3, "RPBE": 1.15}, {"member": "Pt", "note": "In 2 of 6 places it took a host atom's site. Its record has doubts on 1 of 6 places.", "r²SCAN": 1.16, "PBEsol": 1.19, "RPBE": 1.08}, {"member": "Au", "note": "In 4 of 6 places it took a host atom's site. Its record has doubts on 1 of 6 places.", "r²SCAN": 1.61, "PBEsol": 1.71, "RPBE": 1.5}, {"member": "Bi", "note": "In 5 of 6 places it took a host atom's site. Its record has doubts on 1 of 6 places.", "r²SCAN": 2.16, "PBEsol": 2.27, "RPBE": 2.0}]}, {"quantity": "the mean energy at that hop's top, against the guest's element, in eV", "methods_and_checks": ["Plane-wave PAW DFT, on paths that a learned potential proposed, in cells of 100 to 120 atoms that learned potentials quenched. The other methods are single points on them, and PBEsol's and RPBE's are scaled to their own volumes. This missed its check. In 16 scored cases in Pd–Cu–Si and Fe–Ni–B glasses, the main method's mean barrier was on average 58% from the measured activation energy of diffusion (as tabulated by Faupel et al., Rev. Mod. Phys., 2003), and too low in all, where our mark was 25%. So these single hops' barriers and rates shouldn't be taken for those of long-range diffusion. Changes between guests in one glass were off by a mean of 0.84 eV, or 95% of their measured size, and 29 of the 45 over 0.3 eV had the right sign. No solution energy was checked. Sites differ, so in nitrides and carbides a case's mean solution energy has a standard error of about 0.24 eV (34% of its typical size), and its mean barrier one of 0.23 eV (18%). In other hosts those are 0.16 eV (26%) and 0.18 eV (16%)."], "members": [{"member": "Li", "note": "In 1 of 6 places it took a host atom's site.", "r²SCAN": 1.16, "PBEsol": 1.27, "RPBE": 1.12}, {"member": "Be", "r²SCAN": 0.5, "PBEsol": 0.46, "RPBE": 0.42}, {"member": "B", "note": "Its record has doubts on 1 of 6 places.", "r²SCAN": 0.52, "PBEsol": 0.43, "RPBE": 0.44}, {"member": "Na", "note": "In 3 of 6 places it took a host atom's site. Its record has doubts on 1 of 6 places.", "r²SCAN": 3.92, "PBEsol": 4.17, "RPBE": 3.92}, {"member": "Mg", "note": "In 3 of 6 places it took a host atom's site. Its record has doubts on 2 of 6 places.", "r²SCAN": 1.85, "PBEsol": 1.94, "RPBE": 1.72}, {"member": "Al", "note": "In 1 of 6 places it took a host atom's site.", "r²SCAN": 0.47, "PBEsol": 0.57, "RPBE": 0.42}, {"member": "Si", "note": "In 1 of 6 places it took a host atom's site. Its record has doubts on 2 of 6 places.", "r²SCAN": 0.26, "PBEsol": 0.11, "RPBE": 0.19}, {"member": "P", "note": "Its record has doubts on 2 of 6 places.", "r²SCAN": 0.13, "PBEsol": -0.13, "RPBE": 0.13}, {"member": "K", "note": "4 of 6 places gave a value. In 3 of 6 places it took a host atom's site. Its record has doubts on 1 of 6 places.", "r²SCAN": 5.91, "PBEsol": 6.12, "RPBE": 5.9}, {"member": "Ti", "note": "In 3 of 6 places it took a host atom's site. Its record has doubts on 1 of 6 places.", "PBEsol": 0.67, "RPBE": 0.52}, {"member": "V", "r²SCAN": 0.55, "PBEsol": 0.67, "RPBE": 0.55}, {"member": "Cr"}, {"member": "Mn"}, {"member": "Fe"}, {"member": "Co"}, {"member": "Ni"}, {"member": "Cu", "note": "In 1 of 6 places it took a host atom's site. Its record has doubts on 3 of 6 places.", "r²SCAN": 1.86, "PBEsol": 1.82, "RPBE": 1.77}, {"member": "Zn", "note": "In 1 of 6 places it took a host atom's site. Its record has doubts on 1 of 6 places.", "r²SCAN": 1.51, "PBEsol": 1.54, "RPBE": 1.47}, {"member": "Ga", "note": "In 1 of 6 places it took a host atom's site.", "r²SCAN": 1.08, "PBEsol": 1.0, "RPBE": 1.04}, {"member": "Ge", "note": "In 1 of 6 places it took a host atom's site. Its record has doubts on 1 of 6 places.", "r²SCAN": 1.36, "PBEsol": 1.16, "RPBE": 1.23}, {"member": "Y", "note": "In 4 of 6 places it took a host atom's site. Its record has doubts on 1 of 6 places.", "r²SCAN": 1.58, "PBEsol": 1.57}, {"member": "Zr", "note": "In 4 of 6 places it took a host atom's site. Its record has doubts on 2 of 6 places.", "r²SCAN": 0.99, "PBEsol": 0.96, "RPBE": 0.89}, {"member": "Nb", "note": "In 3 of 6 places it took a host atom's site. Its record has doubts on 1 of 6 places.", "r²SCAN": 0.96, "PBEsol": 1.03, "RPBE": 0.87}, {"member": "Mo", "note": "In 1 of 6 places it took a host atom's site.", "r²SCAN": 1.75, "PBEsol": 1.82, "RPBE": 1.6}, {"member": "Ru", "note": "In 1 of 6 places it took a host atom's site.", "r²SCAN": 1.97, "PBEsol": 2.01, "RPBE": 1.83}, {"member": "Rh", "note": "In 2 of 6 places it took a host atom's site. Its record has doubts on 3 of 6 places.", "r²SCAN": 1.5, "PBEsol": 1.49, "RPBE": 1.37}, {"member": "Pd", "note": "In 2 of 6 places it took a host atom's site.", "r²SCAN": 2.02, "PBEsol": 2.01, "RPBE": 1.87}, {"member": "Ag", "note": "In 2 of 6 places it took a host atom's site.", "r²SCAN": 3.58, "PBEsol": 3.46, "RPBE": 3.36}, {"member": "In", "note": "In 3 of 6 places it took a host atom's site. Its record has doubts on 1 of 6 places.", "r²SCAN": 2.79, "PBEsol": 2.86, "RPBE": 2.74}, {"member": "Sn", "note": "In 6 of 6 places it took a host atom's site. Its record has doubts on 1 of 6 places.", "r²SCAN": 2.57, "PBEsol": 2.55, "RPBE": 2.42}, {"member": "Sb", "note": "In 6 of 6 places it took a host atom's site. Its record has doubts on 1 of 6 places.", "r²SCAN": 2.47, "PBEsol": 2.46, "RPBE": 2.33}, {"member": "Hf", "note": "In 4 of 6 places it took a host atom's site. Its record has doubts on 2 of 6 places.", "r²SCAN": 0.82, "PBEsol": 0.95, "RPBE": 0.81}, {"member": "Ta", "note": "In 1 of 6 places it took a host atom's site. Its record has doubts on 1 of 6 places.", "r²SCAN": 1.05, "RPBE": 0.97}, {"member": "W", "note": "In 3 of 6 places it took a host atom's site. Its record has doubts on 1 of 6 places.", "PBEsol": 2.02, "RPBE": 1.87}, {"member": "Re", "note": "In 1 of 6 places it took a host atom's site.", "r²SCAN": 2.11, "PBEsol": 2.08, "RPBE": 1.95}, {"member": "Pt", "note": "In 2 of 6 places it took a host atom's site. Its record has doubts on 1 of 6 places.", "r²SCAN": 2.03, "PBEsol": 2.02, "RPBE": 1.9}, {"member": "Au", "note": "In 4 of 6 places it took a host atom's site. Its record has doubts on 1 of 6 places.", "r²SCAN": 3.44, "PBEsol": 3.35, "RPBE": 3.19}, {"member": "Bi", "note": "In 5 of 6 places it took a host atom's site. Its record has doubts on 1 of 6 places.", "r²SCAN": 4.44, "PBEsol": 4.37, "RPBE": 4.16}]}]}